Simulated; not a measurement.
{"formula": "ScHf4In", "space_group": "Cmmm", "property": "electric field gradients and quadrupole couplings", "method": {"name": "r²SCAN", "program": "dft", "known_error": "In our tests on 74 crystals, none a known magnet or with a U, 83 quadrupole couplings lay typically 10% from the measured ones, but small ones can be far off, and in four salts with nearly degenerate d orbitals Fe's Mössbauer splittings were mostly 1.6 to 3 times too large."}, "notes": ["The gradients are for atoms at rest. Vzz is the tensor's principal value of largest size. A coupling is the size of eQVzz/h, for the isotope's tabulated quadrupole moment Q (Stone, IAEA, INDC(NDS)-0833, 2021). A site's number counts its element's sites in the structure's order.", "Spin–orbit coupling is left out, which can move the gradients at and beside Hf and In. In our tests it moved some heavy elements' by next to nothing, and Bi's in Bi₂Se₃ by over half.", "The gradients are those of the magnetic state, whose order, uneven filling of the orbitals or slight distortion can give a site a gradient or an asymmetry that the structure's symmetry forbids. Where it makes a site's atoms differ, the largest is given. An NQR line leaves out the hyperfine field of that order, which would split it."], "caution": "Some of these results are doubtful; see the notes after them.", "values": {"sites": {"Sc": {"Vzz_1e21_V_per_m2": -2.85, "asymmetry": 0.18, "isotope": "45Sc", "quadrupole_coupling_size_MHz": 15.2, "highest_NQR_line_MHz": 3.24}, "Hf1": {"Vzz_1e21_V_per_m2": -3.71, "asymmetry": 0.5, "isotope": "177Hf", "quadrupole_coupling_size_MHz": 302, "highest_NQR_line_MHz": 63.1}, "Hf2": {"Vzz_1e21_V_per_m2": 1.72, "asymmetry": 0.31, "isotope": "177Hf", "quadrupole_coupling_size_MHz": 141, "highest_NQR_line_MHz": 29.8}, "In": {"Vzz_1e21_V_per_m2": 3.36, "asymmetry": 0.36, "Vzz_axis": "along b", "isotope": "115In", "quadrupole_coupling_size_MHz": 62.7, "highest_NQR_line_MHz": 10.3}}}, "structure": {"cell": {"a": 4.409, "b": 14.132, "c": 4.326}, "sites": [["Sc", "2a", 0, 0, 0], ["Hf", "4i", 0, 0.3279, 0], ["Hf", "4j", 0, 0.1757, 0.5], ["In", "2c", 0.5, 0, 0.5]], "relaxed_in": "r²SCAN", "starting_structure": "a calculated one from the Alexandria database"}, "ground_state": {"method": "r²SCAN", "program": "dft", "energy_above_hull_meV_per_atom": 35, "magnetic_order": "ferromagnetic", "kind_of_order_is_decided_in_this_method": false}, "notes_on_the_results": {"notes": ["By Löwdin's projections, In's p orbital along the axis of Vzz holds 0.95 electrons, and the two across it 0.97 each on average. These counts move charge from anions to cations, so they compare only between sites with like neighbours, and to about 0.03 electron. In our tests an imbalance of under 0.2 electron followed the gradient poorly.", "At Sc, Hf1 and Hf2, a coarser mesh of k-points may change the gradient by up to a quarter, or by 0.04 × 10²¹ V/m² where it is small.", "The remaining notes are on the crystal's structure and ground state.", "The magnetic order is undecided, since the lowest states are too close to rank with confidence. DFT often gives a metal weak moments that the real one lacks, so this one's may not be real."]}, "run_times": {"this_property": ["r²SCAN single point with electric field gradients, 2 runs (6 atoms, spin-polarised): 66 s (1,350 k-points) and 89 s (2,940 k-points) on 16 vCPUs (AMD EPYC).", "r²SCAN single point (6 atoms, 672 k-points, spin-polarised): 2.3 min on 4 vCPUs (AMD EPYC).", "Together these used 51 vCPU-minutes."]}}